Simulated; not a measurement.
{"formula": "NH4Br", "space_group": "P-43m", "property": "spin–orbit splittings at the band edges", "method": {"name": "r²SCAN with spin–orbit coupling", "program": "dft", "known_error": "In our tests on 11 semiconductors with no atom heavier than tellurium, r²SCAN's split-off energies were typically 5% under the measured ones (in Carrier and Wei, arXiv:cond-mat/0403409), while its gaps are usually too narrow, and its spin splittings have had only one test against measurement (Sakano et al., arXiv:1205.3005)."}, "notes": ["The bands, and so the gap, were made self-consistent with spin–orbit coupling, with no atom moved.", "The remaining notes are on the crystal's structure and ground state.", "In a crystal of molecules, the gap in r²SCAN+rVV10 was typically 35 to 45% narrower than by G₀W₀ in our tests."], "structure": {"cell": {"a": 3.985}, "sites": [["N", "1a", 0, 0, 0], ["H", "4e", 0.1496, 0.1496, 0.1496], ["Br", "1b", 0.5, 0.5, 0.5]], "relaxed_in": "r²SCAN+rVV10", "starting_structure": "a measured one, of the deuterated compound, from the Crystallography Open Database"}, "values": {"r²SCAN_gap_without_the_coupling_eV": 4.87, "r²SCAN_gap_with_the_coupling_eV": 4.78, "valence_top_at": "Γ", "conduction_bottom_at": "Γ", "valence_spin_splitting_meV": 0, "conduction_spin_splitting_meV": 0, "conduction_spin_splitting_coefficient_α_eV_Å": "under 0.05"}, "ground_state": {"method": "r²SCAN+rVV10", "program": "dft", "energy_above_hull_meV_per_atom": 0, "magnetic_order": "none"}, "notes_on_the_results": {"notes": ["Without the coupling, neither edge is a threefold level that lies clear of the other bands, so no split-off energy is given.", "Spins at the valence edge: the band's two branches lie within 1 meV of each other. At Γ the level is fourfold, or nearly, so no one linear coefficient describes it.", "Spins at the conduction edge: the band's two branches lie within 1 meV of each other. Near Γ they have no splitting that is linear in k, or one with a coefficient under 0.05 eV Å."]}, "run_times": {"this_property": ["r²SCAN single point, 2 runs (6 atoms): 4 s (128 k-points) and 5 s (686 k-points) on 4 vCPUs (AMD EPYC).", "r²SCAN single point with band energies, 2 runs (6 atoms, 128 k-points): 4 s (bands at 6 k-points) and 5 s (bands at 45 k-points) on 4 vCPUs (AMD EPYC).", "r²SCAN+SOC single point with band energies (6 atoms, 128 k-points, with a search for the band edges over many further k-points): 6 s on 16 vCPUs (AMD EPYC).", "Together these used 2.8 vCPU-minutes."]}}